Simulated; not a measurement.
{"formula": "BaSiN2", "space_group": "Cmce", "property": "lattice thermal conductivity", "of": {"temperature_K": 600}, "method": {"name": "the phonons' Boltzmann equation with three-phonon, four-phonon and isotope scattering, and wave-like tunnelling between branches, on forces from r²SCAN", "program": "The DFT code, phono3py 4.13 and FourPhonon 1.3, with our own scripts for the force constants", "known_error": "In our test of r²SCAN near 300 K on 44 crystals that are bonded in three dimensions, it lay typically 13% above single crystals' measured values and 50% above polycrystals', and one in ten was off by a factor of 2."}, "notes": ["The conductivity is a mean over directions, for the perfect lattice as it is at 0 K, whether or not that survives to this temperature.", "The force constants were fitted to the forces in 86 randomly displaced supercells, with Born charges found by perturbation theory with r²SCAN.", "The strongest bonds set the cubic forces' share, which says little of a loosely held atom.", "The carriers' medians are weighted by the heat that each mode carries, and that of the free path needn't be the product of the other two. These medians follow whichever modes still carry the heat, so more scattering can raise them.", "The carriers' speed along a direction is only its part that way, and the figures that name no direction are of the mean.", "Branches are counted from the lowest at each wavevector.", "The phonons' mesh has 630 wavevectors, and a listed mode's share of the heat is that of all its equivalent wavevectors together. The modes nearest Γ also stand for the longer waves that the mesh misses, so their shares, and those of the lowest frequencies, depend on the mesh.", "Tunnelling between branches is in the conductivity, and is left out of the shares of the heat and of the medians.", "The grains' walls are taken to scatter every phonon. The values by axis within one grain have the bulk crystal's tunnelling.", "Wavevectors q are in the reciprocal axes of the conventional cell. After ≡ comes the shortest equivalent one.", "The remaining notes are on the crystal's structure and ground state.", "The gap in r²SCAN is typically 20 to 30% too narrow, by our tests."], "values": {"conductivity_W_per_m_K": 4.1, "conductivity_by_axis_W_per_m_K": {"a": 5.4, "b": 2.0, "c": 5.0}, "isotopically_pure_conductivity_W_per_m_K": 4.2, "conductivity_in_100_nm_grains_W_per_m_K": 3.4, "conductivity_by_axis_within_one_100_nm_grain_W_per_m_K": {"a": 4.6, "b": 1.4, "c": 4.3}, "frequency_below_which_heat_is_carried_in_100_nm_grains_cm-1": {"50%": 123, "90%": 565}, "percent_of_heat_by_the_lowest_three_branches_in_100_nm_grains": 41, "lattice_thermal_diffusivity_mm2_per_s": 1.7, "isochoric_heat_capacity_MJ_per_m3_K": 2.42, "heat_carriers": {"median_free_path_nm": 8.4, "median_speed_km_per_s": 2.8, "median_lifetime_ps": 4.0, "percent_of_heat_capacity_that_carries_half_the_heat": 2.7}, "heat_carriers_along_the_best_direction": {"median_speed_km_per_s": 2.5, "median_lifetime_ps": 2.7, "percent_of_heat_capacity_that_carries_half_the_heat": 2.1}, "heat_carriers_along_the_worst_direction": {"median_speed_km_per_s": 1.8, "median_lifetime_ps": 11, "percent_of_heat_capacity_that_carries_half_the_heat": 0.28}, "frequency_below_which_heat_is_carried_cm-1": {"50%": 72, "90%": 516}, "percent_of_heat_by_frequency_cm-1": {"0 to 100": 55, "100 to 200": 7, "200 to 300": 9, "300 to 400": 12, "400 to 500": 5, "500 to 600": 5, "600 to 700": 2, "over 700": 5}, "percent_of_heat_by_branch": {"1": 20, "2": 17, "3": 14, "4": 1, "5": 2, "6": 1, "7 to 48": 46}, "modes_that_carry_the_most_heat": [{"branch": 3, "at": "q = (1/9, 1/5, 1/7)", "equivalent_wavevectors": 8, "frequency_cm-1": 56, "speed_km_per_s": 4.9, "lifetime_ps": 9.7, "percent_of_heat": 1.9}, {"branch": 3, "at": "q = (1/9, 1/5, 0)", "equivalent_wavevectors": 4, "frequency_cm-1": 50, "speed_km_per_s": 5.8, "lifetime_ps": 11, "percent_of_heat": 1.7}, {"branch": 3, "at": "q = (1/9, 0, 0)", "equivalent_wavevectors": 2, "frequency_cm-1": 47, "speed_km_per_s": 6.4, "lifetime_ps": 14, "percent_of_heat": 1.6}, {"branch": 3, "at": "q = (1/9, 0, 1/7)", "equivalent_wavevectors": 4, "frequency_cm-1": 52, "speed_km_per_s": 5.4, "lifetime_ps": 12, "percent_of_heat": 1.6}, {"branch": 3, "at": "q = (0, 1/5, 0)", "equivalent_wavevectors": 2, "frequency_cm-1": 29, "speed_km_per_s": 4.9, "lifetime_ps": 26, "percent_of_heat": 1.5}, {"branch": 3, "at": "q = (0, 1/5, 1/7)", "equivalent_wavevectors": 4, "frequency_cm-1": 45, "speed_km_per_s": 5.2, "lifetime_ps": 12, "percent_of_heat": 1.4}, {"branch": 3, "at": "q = (0, 0, 1/7)", "equivalent_wavevectors": 2, "frequency_cm-1": 39, "speed_km_per_s": 6.1, "lifetime_ps": 13, "percent_of_heat": 1.3}, {"branch": 1, "at": "q = (1/9, 1/5, 1/7)", "equivalent_wavevectors": 8, "frequency_cm-1": 29, "speed_km_per_s": 2.9, "lifetime_ps": 17, "percent_of_heat": 1.1}], "heat_capacity_weighted_anharmonic_linewidth_percent_of_frequency": 2.6, "cubic_forces_at_classical_thermal_displacements_percent_of_harmonic": 18, "four_phonon_percent_of_heat_carrying_phonons_scattering": 10, "tunnelling_percent_of_conductivity": 9}, "structure": {"cell": {"a": 5.612, "b": 11.447, "c": 7.594}, "sites": [["Ba", "8f", 0, 0.1639, 0.0639], ["Si", "8f", 0, 0.0487, 0.6402], ["N", "8e", 0.25, 0.4045, 0.25], ["N", "8f", 0, 0.1012, 0.4201]], "relaxed_in": "r²SCAN", "starting_structure": "a measured one from the Crystallography Open Database"}, "ground_state": {"method": "r²SCAN", "program": "dft", "energy_above_hull_meV_per_atom": 0, "magnetic_order": "none"}, "notes_on_the_results": {"notes": ["The conductivity would be 11% higher without four-phonon scattering, and 2% lower in the relaxation-time approximation.", "Our own correction for the longest sound waves, which phono3py's mesh samples poorly, gives 8% of the conductivity.", "Tunnelling isn't calculated again for the mean values without four-phonon scattering, with one isotope of each element and in grains, but is held at 0.37 W/(m K).", "By the fitted force constants, the lowest optical mode at Γ is 78 cm⁻¹, moving the atoms mostly along a, with 94% of its kinetic energy on Ba; and the lowest mode of the waves that double the cell, at the zone-boundary point q = (1, 0, 0) ≡ (0, 1, 0), is 45 cm⁻¹, moving the atoms mostly along c, with 73% of its kinetic energy on Ba, 14% on Si and 13% on N.", "A separate calculation of its harmonic spectrum, by frozen waves, found no imaginary mode at its own wavevectors."]}, "run_times": {"this_property": ["Drawing of randomly displaced supercells: 2 s on 4 vCPUs (Intel Xeon).", "r²SCAN single point, 66 runs: from 7 s (48 atoms, 2×2×2 k-mesh) to 18 s (80 atoms, 6 k-points) on 16 vCPUs (AMD EPYC), summing to 12 min.", "r²SCAN single point, 24 runs: from 14 s (48 atoms, 4 k-points) to 23 s (64 atoms, 4 k-points) on 4 vCPUs (AMD EPYC), summing to 8.0 min.", "r²SCAN DFPT permittivity and Born charges with their ground state (16 atoms, 45 k-points, further k-points of its own for the field's response): 13 s on 16 vCPUs (AMD EPYC).", "phono3py and FourPhonon, phonon Boltzmann transport with three-phonon scattering and randomly sampled four-phonon processes, after a fit of force constants to given forces (16 atoms, 630 three-phonon q-points): 4.6 min on 16 vCPUs (AMD EPYC).", "Together these used 5.2 vCPU-hours."]}}